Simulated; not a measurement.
{"formula": "C3H3KO3", "space_group": "P2_1/c", "property": "orbital make-up of the electronic states", "method": {"name": "r²SCAN+rVV10, with Löwdin's projections of the states", "program": "our DFT code", "known_error": "In our tests on 61 crystals, our DFT code and VASP agreed within 0.05 eV on a centre and 1 point on a share nine times in ten, but another choice of orbitals often changes a share by 10 to 60% of itself, and typically moves a centre by 0.1 eV, or by 0.3 for an early metal's d and 0.7 for a metal's p."}, "notes": ["Our DFT code projects the states on free atoms' orbitals, made orthogonal by Löwdin's method, and our own script averages over energy, so counts and shares are approximate.", "A shell's centre is the mean energy of the middle 80% of its filled states, over all its element's atoms, and its marks are the means around their 10% and 90% points. Its count includes its share of the bonds, so a formally empty shell has one too.", "What a shell has below the lowest energy that is counted, as in the 2s bands of N, O and F, is left out, so its count can be short.", "Energies are from the valence-band top, and states are counted down to −12 eV, or −17 for K 3p. A shell may have gaps between its marks, so its centre is a mean and needn't be a level. Weight in a distant band can pull a mark far out, and the centre too.", "The shares of the highest filled and the lowest empty state are means over any states that are degenerate with them. Those within 0.3 eV can differ, since a flatter band nearby can outweigh that state.", "The rest of the states lies in shells that aren't named, such as most elements' outer s, or in no orbital, as between the atoms. Most metals' empty p shells aren't projected on, so their neighbours' counts and shares take in part of that weight.", "The remaining notes are on the crystal's structure and ground state.", "The gap in r²SCAN+rVV10 is typically 20 to 30% too narrow, by our tests."], "structure": {"cell": {"a": 3.891, "b": 5.828, "c": 21.342, "beta": 95.84}, "sites": [["K", "4e", 0.1712, 0.1291, 0.1934], ["H", "4e", 0.2241, 0.709, 0.0012], ["H", "4e", 0.3224, 0.5789, 0.5617], ["H", "4e", 0.342, 0.2292, 0.9678], ["C", "4e", 0.3772, 0.5738, 0.093], ["C", "4e", 0.391, 0.7463, 0.5435], ["C", "4e", 0.4012, 0.114, 0.343], ["O", "4e", 0.2009, 0.0984, 0.5855], ["O", "4e", 0.3165, 0.1825, 0.8302], ["O", "4e", 0.3326, 0.5594, 0.8095]], "relaxed_in": "r²SCAN+rVV10", "starting_structure": "a measured one from the Crystallography Open Database"}, "values": {"filled_shells": {"K 3p": {"electrons_per_atom": 6.0, "centre_eV": -11.37, "lower_mark_eV": -11.5, "upper_mark_eV": -11.1}, "H 1s": {"electrons_per_atom": 0.6, "centre_eV": -5.05, "lower_mark_eV": -8.5, "upper_mark_eV": -3.5}, "C 2p": {"electrons_per_atom": 2.4, "centre_eV": -5.46, "lower_mark_eV": -9.1, "upper_mark_eV": -2.7}, "O 2p": {"electrons_per_atom": 4.7, "centre_eV": -3.25, "lower_mark_eV": -6.7, "upper_mark_eV": -0.4}}, "shares_within_0.3_eV_of_the_valence_band_top_percent": {"O 2p": 75, "C 2p": 17, "H 1s": 1, "the rest": 7}, "shares_within_0.3_eV_of_the_conduction_band_bottom_percent": {"C 2p": 51, "O 2p": 40, "H 1s": 5, "the rest": 4}, "shares_of_the_highest_filled_state_percent": {"O 2p": 75, "C 2p": 19, "the rest": 6}, "shares_of_the_lowest_empty_state_percent": {"C 2p": 52, "O 2p": 38, "H 1s": 7, "the rest": 4}}, "ground_state": {"method": "r²SCAN+rVV10", "program": "our DFT code", "energy_above_hull_meV_per_atom": 174, "magnetic_order": "none"}, "notes_on_the_results": {"notes": ["The highest energy at which K 3p holds most of the states is −11.21 eV, and the next band begins 0.65 eV above that.", "The remaining notes are on the crystal's structure and ground state.", "Its volume ends 6% smaller than in the measured structure from which it began. The calculation leaves out thermal and zero-point expansion."]}, "run_times": {"this_property": ["Our DFT code, r²SCAN+rVV10 single point with density of states (40 atoms, 105 k-points, 420-point k-mesh for the density of states): 56 s on 16 vCPUs (AMD EPYC)."]}}